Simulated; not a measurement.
{"series": "AlN with n Zn on cation sites and n Si on cation sites, in a cell of 48 formula units, as a film at -3% strain", "what_changes": "the number n", "about": "These values are gathered from the members' own records, and the series may have further members that aren't given here. A pair of members is compared in the methods that have both. The methods disagree on it if two put it in opposite orders, each by more than any stated margin, and it's otherwise too close to tell if one is within that margin. Signs are counted likewise. A percentage is null where the mean size is within the margin. Agreement between methods doesn't show that they're right.", "quantities": [{"quantity": "the wurtzite phase's gap, in eV", "methods_and_checks": ["DFT, from structures that the learned potential PET-MAD proposed. Each semilocal functional has its own relaxations, and any other method is a single point on those of r²SCAN+rVV10. A film is a bulk cell, strained from its own composition's stress-free wurtzite phase. The gap counts a defect's level. The nearest checks against measurements follow. The HSE06 gap, against AlScN, AlBN, AlYN and ZnMgO films: 12% off on 13 values (mark 10%); the changes are 39% off; 7 of 8 go the right way. This missed our marks."], "members": [{"member": "n = 0 (Al48N48)", "r²SCAN+rVV10": 5.31, "r²SCAN": 5.32, "PBEsol": 4.49, "LDA": 4.72, "HSE06": 6.08, "G₀W₀@r²SCAN": 6.89}, {"member": "n = 4 (Al40Zn4Si4N48)", "r²SCAN+rVV10": 4.02, "r²SCAN": 4.03, "PBEsol": 3.33, "LDA": 3.54, "HSE06": 4.87}, {"member": "n = 8 (Al32Zn8Si8N48)", "r²SCAN+rVV10": 3.14, "r²SCAN": 3.15, "PBEsol": 2.54, "LDA": 2.77, "HSE06": 4.03}], "agreement": {"margin": 0.03, "all methods": {"on_each_member's_sign": {"agree": 3, "disagree": 0}, "on_each_pair's_order": {"agree": 3, "disagree": 0}}, "r²SCAN against r²SCAN+rVV10": {"on_each_member's_sign": {"agree": 3, "disagree": 0}, "on_each_pair's_order": {"agree": 3, "disagree": 0}, "mean_difference": 0.01, "mean_absolute_difference_as_percent_of_the_mean_size": 0.2, "mean_absolute_difference_in_changes_between_members_as_percent_of_their_mean_size": 0.0}, "PBEsol against r²SCAN+rVV10": {"on_each_member's_sign": {"agree": 3, "disagree": 0}, "on_each_pair's_order": {"agree": 3, "disagree": 0}, "mean_difference": -0.703, "mean_absolute_difference_as_percent_of_the_mean_size": 16.9, "mean_absolute_difference_in_changes_between_members_as_percent_of_their_mean_size": 10.1}, "LDA against r²SCAN+rVV10": {"on_each_member's_sign": {"agree": 3, "disagree": 0}, "on_each_pair's_order": {"agree": 3, "disagree": 0}, "mean_difference": -0.48, "mean_absolute_difference_as_percent_of_the_mean_size": 11.5, "mean_absolute_difference_in_changes_between_members_as_percent_of_their_mean_size": 10.1}, "HSE06 against r²SCAN+rVV10": {"on_each_member's_sign": {"agree": 3, "disagree": 0}, "on_each_pair's_order": {"agree": 3, "disagree": 0}, "mean_difference": 0.837, "mean_absolute_difference_as_percent_of_the_mean_size": 20.1, "mean_absolute_difference_in_changes_between_members_as_percent_of_their_mean_size": 5.5}}}, {"quantity": "the barrier to uniform reversal by the layered hexagonal structure, in meV per formula unit", "methods_and_checks": ["DFT, from structures that the learned potential PET-MAD proposed. Each semilocal functional has its own relaxations, and any other method is a single point on those of r²SCAN+rVV10. A film is a bulk cell, strained from its own composition's stress-free wurtzite phase. A barrier is its top over the starting state, so it leaves out the larger climb from any lower structure on the way. Barriers have no measured values. The nearest checks against measurements follow, for r²SCAN+rVV10. The steepest slope of a uniform reversal's energy against its polarisation, in stress-free cells, against alloy films' coercive fields: 4.0 times as large on 9 values (mark 50%). This missed our marks. In clamped AlScN it's 6 times. Films switch by nuclei and moving walls. That slope's relative changes, against those of coercive fields: the changes are 39% off; 12 of 14 go the right way. This met our marks."], "members": [{"member": "n = 0 (Al48N48)", "r²SCAN+rVV10": 707.7, "r²SCAN": 707.1, "PBEsol": 664.0, "LDA": 685.1, "HSE06": 700.5, "RPA@r²SCAN": 699.9}, {"member": "n = 4 (Al40Zn4Si4N48)", "r²SCAN+rVV10": 691.0, "r²SCAN": 685.3, "PBEsol": 650.9, "LDA": 672.0, "HSE06": 688.5}, {"member": "n = 8 (Al32Zn8Si8N48)", "r²SCAN+rVV10": 689.5, "r²SCAN": 678.2, "PBEsol": 658.0, "LDA": 682.8, "HSE06": 687.3}], "agreement": {"margin": 2.0, "all methods": {"on_each_member's_sign": {"agree": 3, "disagree": 0}, "on_each_pair's_order": {"agree": 2, "disagree": 1}}, "r²SCAN against r²SCAN+rVV10": {"on_each_member's_sign": {"agree": 3, "disagree": 0}, "on_each_pair's_order": {"agree": 2, "disagree": 0, "too_close_to_tell": 1}, "mean_difference": -5.87, "mean_absolute_difference_as_percent_of_the_mean_size": 0.8, "mean_absolute_difference_in_changes_between_members_as_percent_of_their_mean_size": 58.8}, "PBEsol against r²SCAN+rVV10": {"on_each_member's_sign": {"agree": 3, "disagree": 0}, "on_each_pair's_order": {"agree": 2, "disagree": 0, "too_close_to_tell": 1}, "mean_difference": -38.4, "mean_absolute_difference_as_percent_of_the_mean_size": 5.5, "mean_absolute_difference_in_changes_between_members_as_percent_of_their_mean_size": 67.0}, "LDA against r²SCAN+rVV10": {"on_each_member's_sign": {"agree": 3, "disagree": 0}, "on_each_pair's_order": {"agree": 2, "disagree": 0, "too_close_to_tell": 1}, "mean_difference": -16.1, "mean_absolute_difference_as_percent_of_the_mean_size": 2.3, "mean_absolute_difference_in_changes_between_members_as_percent_of_their_mean_size": 87.4}, "HSE06 against r²SCAN+rVV10": {"on_each_member's_sign": {"agree": 3, "disagree": 0}, "on_each_pair's_order": {"agree": 2, "disagree": 0, "too_close_to_tell": 1}, "mean_difference": -3.97, "mean_absolute_difference_as_percent_of_the_mean_size": 0.6, "mean_absolute_difference_in_changes_between_members_as_percent_of_their_mean_size": 27.5}}}, {"quantity": "the barrier on the lowest free path found, in meV per formula unit", "methods_and_checks": ["DFT, from structures that the learned potential PET-MAD proposed. Each semilocal functional has its own relaxations, and any other method is a single point on those of r²SCAN+rVV10. A film is a bulk cell, strained from its own composition's stress-free wurtzite phase. A barrier is its top over the starting state, so it leaves out the larger climb from any lower structure on the way. On a free path the rows of atoms needn't reverse in step, so its barrier depends on the cell's size. The main method is r²SCAN+rVV10. The other methods have only the saddle that is highest in the main one. Barriers have no measured values. The nearest checks against measurements follow, for r²SCAN+rVV10. The steepest slope of a uniform reversal's energy against its polarisation, in stress-free cells, against alloy films' coercive fields: 4.0 times as large on 9 values (mark 50%). This missed our marks. In clamped AlScN it's 6 times. Films switch by nuclei and moving walls. That slope's relative changes, against those of coercive fields: the changes are 39% off; 12 of 14 go the right way. This met our marks."], "members": [{"member": "n = 0 (Al48N48)", "r²SCAN+rVV10": 110.5, "r²SCAN": 105.8, "PBEsol": 108.6, "LDA": 113.0, "HSE06": 106.9}, {"member": "n = 4 (Al40Zn4Si4N48)", "r²SCAN+rVV10": 97.5, "r²SCAN": 92.6, "PBEsol": 95.8, "LDA": 100.4, "HSE06": 92.9}, {"member": "n = 8 (Al32Zn8Si8N48)", "r²SCAN+rVV10": 99.2, "r²SCAN": 93.9, "PBEsol": 98.0, "LDA": 103.5, "HSE06": 94.0}], "agreement": {"margin": 2.0, "all methods": {"on_each_member's_sign": {"agree": 3, "disagree": 0}, "on_each_pair's_order": {"agree": 2, "disagree": 0, "too_close_to_tell": 1}}, "r²SCAN against r²SCAN+rVV10": {"on_each_member's_sign": {"agree": 3, "disagree": 0}, "on_each_pair's_order": {"agree": 2, "disagree": 0, "too_close_to_tell": 1}, "mean_difference": -4.97, "mean_absolute_difference_as_percent_of_the_mean_size": 4.9, "mean_absolute_difference_in_changes_between_members_as_percent_of_their_mean_size": 4.6}, "PBEsol against r²SCAN+rVV10": {"on_each_member's_sign": {"agree": 3, "disagree": 0}, "on_each_pair's_order": {"agree": 2, "disagree": 0, "too_close_to_tell": 1}, "mean_difference": -1.6, "mean_absolute_difference_as_percent_of_the_mean_size": 1.6, "mean_absolute_difference_in_changes_between_members_as_percent_of_their_mean_size": 5.4}, "LDA against r²SCAN+rVV10": {"on_each_member's_sign": {"agree": 3, "disagree": 0}, "on_each_pair's_order": {"agree": 2, "disagree": 0, "too_close_to_tell": 1}, "mean_difference": 3.23, "mean_absolute_difference_as_percent_of_the_mean_size": 3.2, "mean_absolute_difference_in_changes_between_members_as_percent_of_their_mean_size": 13.8}, "HSE06 against r²SCAN+rVV10": {"on_each_member's_sign": {"agree": 3, "disagree": 0}, "on_each_pair's_order": {"agree": 2, "disagree": 0, "too_close_to_tell": 1}, "mean_difference": -4.47, "mean_absolute_difference_as_percent_of_the_mean_size": 4.4, "mean_absolute_difference_in_changes_between_members_as_percent_of_their_mean_size": 12.3}}}, {"quantity": "the polarisation that reverses by the layered hexagonal structure, in μC/cm²", "methods_and_checks": ["DFT, from structures that the learned potential PET-MAD proposed. Each semilocal functional has its own relaxations, and any other method is a single point on those of r²SCAN+rVV10. A film is a bulk cell, strained from its own composition's stress-free wurtzite phase. The nearest checks against measurements follow, for r²SCAN+rVV10. The polarisation, against the remanent one of AlScN, AlBN, AlYN, AlGdN, GaScN and ZnMgO films: 7% off on 15 values (mark 10%); the changes are 37% off; 6 of 6 go the right way. This met our marks."], "members": [{"member": "n = 0 (Al48N48)", "r²SCAN+rVV10": 149.8, "r²SCAN": 149.4, "PBEsol": 149.0, "LDA": 151.7}, {"member": "n = 4 (Al40Zn4Si4N48)", "r²SCAN+rVV10": 151.2, "r²SCAN": 150.6, "PBEsol": 150.5, "LDA": 153.2}, {"member": "n = 8 (Al32Zn8Si8N48)", "r²SCAN+rVV10": 152.4, "r²SCAN": 151.7, "PBEsol": 151.9, "LDA": 154.8}], "agreement": {"margin": 0.3, "all methods": {"on_each_member's_sign": {"agree": 3, "disagree": 0}, "on_each_pair's_order": {"agree": 3, "disagree": 0}}, "r²SCAN against r²SCAN+rVV10": {"on_each_member's_sign": {"agree": 3, "disagree": 0}, "on_each_pair's_order": {"agree": 3, "disagree": 0}, "mean_difference": -0.567, "mean_absolute_difference_as_percent_of_the_mean_size": 0.4, "mean_absolute_difference_in_changes_between_members_as_percent_of_their_mean_size": 11.5}, "PBEsol against r²SCAN+rVV10": {"on_each_member's_sign": {"agree": 3, "disagree": 0}, "on_each_pair's_order": {"agree": 3, "disagree": 0}, "mean_difference": -0.667, "mean_absolute_difference_as_percent_of_the_mean_size": 0.4, "mean_absolute_difference_in_changes_between_members_as_percent_of_their_mean_size": 11.5}, "LDA against r²SCAN+rVV10": {"on_each_member's_sign": {"agree": 3, "disagree": 0}, "on_each_pair's_order": {"agree": 3, "disagree": 0}, "mean_difference": 2.1, "mean_absolute_difference_as_percent_of_the_mean_size": 1.4, "mean_absolute_difference_in_changes_between_members_as_percent_of_their_mean_size": 19.2}}}]}